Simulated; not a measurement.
{"formula": "K2BiPuO6", "space_group": "Fm-3m", "property": "relaxed structure and formation energy", "method": {"name": "r²SCAN", "program": "dft", "known_error": "On compounds of Pa to Cm in our tests, with or without rVV10, it missed over 50 measured formation enthalpies by 0.07 to 0.08 eV per atom and 147 volumes by 2.2% on average."}, "notes": ["A learned potential took the relaxation's first steps, and DFT finished it. No distortion of lower symmetry was looked for, except any that an order of spins or orbitals brings, so the crystal may be unstable against one.", "The values with spin–orbit coupling rest on a further run, with no atom moved and the spins started along c. All the others leave it out. With Pa to Cm we haven't tested the coupling's effect on the formation energy against measurement, and it can differ much between functionals and between programs.", "The hull is built from a list of measured and predicted phases of these elements, in the same method. Most of those were relaxed by a learned potential and then loosely by DFT, which in a few left the potential's cell as it was.", "In our tests the cohesive energies of Th to Cm missed by up to 1 eV per atom.", "Without spin–orbit coupling, which lowers free atoms of Tl, Pb, Bi and Po, the cohesive energy is too high.", "The density takes Pu's mass number as 244.", "Our list of phases has no other structure of this formula, so none was compared.", "A partly filled 5f shell has several states in r²SCAN, and a calculation can end in one that is up to 0.1 eV per atom above the lowest, with another gap and another ranking of the magnetic orders.", "The moments on plutonium are the spins alone, without the orbital moment, which opposes the spin and is usually as large or larger. The real moments on plutonium, and their order, may be quite different, or they may vanish.", "Plutonium has no stable isotope, so this crystal is radioactive.", "Its gap is called direct or indirect in the zone of the magnetic cell, which is twice as large as the crystal's primitive cell and folds its bands. r²SCAN puts the filled 5f levels of plutonium too high and the empty ones too low, so the real gap may be much wider than r²SCAN's, as it was by 1.5 to 2 eV in our tests of three dioxides.", "Its two gaps alone don't show whether spin–orbit coupling has inverted the bands.", "With spin–orbit coupling a gap in r²SCAN is usually too narrow, unless the bands are inverted, so it needn't be nearer the real one than the gap without.", "r²SCAN can choose the wrong magnetic order, or give one to a crystal that really has none."], "structure": {"cell": {"a": 8.607}, "sites": [["K", "8c", 0.25, 0.25, 0.25], ["Bi", "4a", 0, 0, 0], ["Pu", "4b", 0.5, 0.5, 0.5], ["O", "24e", 0.2665, 0, 0]], "relaxed_in": "r²SCAN", "before_relaxation": {"source": "a calculated one from the Alexandria database", "space_group": "Fm-3m", "cell": {"a": 8.716}, "sites": [["K", "8c", 0.25, 0.25, 0.25], ["Bi", "4a", 0, 0, 0], ["Pu", "4b", 0.5, 0.5, 0.5], ["O", "24e", 0.2677, 0, 0]]}}, "values": {"formation_energy_eV_per_atom": -2.074, "energy_above_hull_meV_per_atom": 2, "cohesive_energy_eV_per_atom": 4.5, "band_gap_eV": 1.24, "gap_is_direct": false, "least_direct_gap_eV": 1.38, "density_g_per_cm3": 6.53, "volume_Å3_per_atom": 15.94, "magnetic_order": "antiferromagnetic", "kind_of_order_is_decided_in_this_method": true, "net_moment_μB_per_formula_unit": 0.0, "formation_energy_with_spin_orbit_eV_per_atom": -2.082, "band_gap_with_spin_orbit_eV": 0.76, "dimensions_of_bonding": 3, "is_polar": false, "nearest_neighbours_Å": {"Pu–O": 2.01, "Bi–O": 2.29, "K–O": 3.05}, "neighbours": {"K": "12 O at 3.05 Å [KO₁₂ cuboctahedron]", "Bi": "6 O at 2.29 Å [BiO₆ octahedron]", "Pu": "6 O at 2.01 Å [PuO₆ octahedron]", "O": "1 Pu at 2.01 Å, 1 Bi at 2.29 Å and 4 K at 3.05 Å"}, "shortest_distances_of_other_pairs_Å": {"K–Bi": 3.73, "K–Pu": 3.73}, "lowest_mixture_of_other_formulas": [{"formula": "K2Pu2O7", "space_group": "P-1", "share_of_atoms": 0.367, "formation_energy_eV_per_atom": -2.639, "structure_is_by_analogy": true}, {"formula": "KBiO3", "space_group": "R-3", "share_of_atoms": 0.25, "formation_energy_eV_per_atom": -1.29, "structure_is_by_analogy": true}, {"formula": "K2PuO4", "space_group": "I4/mmm", "share_of_atoms": 0.233, "formation_energy_eV_per_atom": -2.475, "structure_is_from": "the Materials Project"}, {"formula": "KBi3O5", "space_group": "P2_1/c", "share_of_atoms": 0.15, "formation_energy_eV_per_atom": -1.387, "structure_is_by_analogy": true}], "energy_above_that_mixture_meV_per_atom": 2}, "notes_on_the_results": {"notes": ["Through its 6 O, Bi shares corners with 6 Pu. Through its 6 O, Pu shares corners with 6 Bi. That count leaves out K.", "The formation energy is relative to bcc K, rhombohedral Bi, distorted δ-Pu (not its usual form, antiferromagnetic in r²SCAN, unlike the real metal) and O₂ molecules."]}, "run_times": {"relaxation_and_ground_state": ["The learned potential PET-OMat, first guess at the structure, which DFT may not use (10 atoms): 9 s on 4 vCPUs (AMD EPYC).", "r²SCAN single point, 7 runs: from 4 s (10 atoms, 4×4×4 k-mesh, light settings) to 31 s (10 atoms, 6×6×6 k-mesh, spin-polarised) on 4 vCPUs, summing to 2.1 min.", "r²SCAN single point, 3 runs (20 atoms, spin-polarised): from 17 s (108 k-points) to 24 s (32 k-points, light settings) on 16 vCPUs (AMD EPYC), summing to 60 s.", "r²SCAN relaxation (10 atoms, 4×4×4 k-mesh, spin-polarised, 5 steps): 24 s on 4 vCPUs (AMD EPYC).", "r²SCAN relaxation (20 atoms, 32 k-points, spin-polarised, 4 steps): 38 s on 16 vCPUs (AMD EPYC).", "r²SCAN single point with band energies, 3 runs (20 atoms, 108 k-points, spin-polarised): from 25 s (bands at 19 k-points) to 28 s (bands at 11 k-points) on 16 vCPUs (AMD EPYC), summing to 81 s.", "r²SCAN single point with band energies (20 atoms, 25 k-points, bands at 8 k-points, spin-polarised): 46 s on 4 vCPUs (Intel Xeon).", "r²SCAN+SOC single point with band energies, 2 runs (20 atoms, 25 k-points): 81 s (bands at 8 k-points) and 6.2 min (with a search for the band edges over many further k-points) on 16 vCPUs (AMD EPYC).", "Together these used 3.0 vCPU-hours."]}}